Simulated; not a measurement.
{"formula": "Hf2InN", "space_group": "R3m", "property": "plasma frequency and Fermi velocity", "method": {"name": "r²SCAN", "program": "The DFT code and BoltzTraP2 26.3.1", "known_error": "In our tests on 28 metals, its plasma frequencies missed the measured ones by 13% in the median and were mostly too high, most of all in the magnets Fe and FeSn, at 1.7 and 2.6 times the measured."}, "notes": ["BoltzTraP2 interpolated the bands from 319 irreducible k-points. The sums over the Fermi surface are at 300 K, without spin–orbit coupling. The plasma frequency is Drude's, unscreened. All electrons are taken to have one mean free path λ, which isn't calculated. Correlations that make electrons heavier are left out."], "caution": "The crystal's structure or ground state is in some doubt; see the notes after the results.", "values": {"plasma_frequency_eV": 4.09, "rms_fermi_velocity_1e5_m_per_s": 5.65, "resistivity_times_mean_free_path_1e-16_ohm_m2": 17.2, "lowest_plasma_frequency_eV": 3.14, "highest_plasma_frequency_eV": 4.48, "resistivity_times_mean_free_path_along_best_axis_1e-16_ohm_m2": 15.3, "resistivity_times_mean_free_path_along_worst_axis_1e-16_ohm_m2": 23.1}, "structure": {"cell": {"a": 3.228, "c": 22.304}, "sites": [["Hf", "3a", 0, 0, 0], ["Hf", "3a", 0, 0, 0.2207], ["In", "3a", 0, 0, 0.4433], ["N", "3a", 0, 0, 0.6116]], "relaxed_in": "r²SCAN", "starting_structure": "a calculated one from the Alexandria database"}, "ground_state": {"method": "r²SCAN", "program": "dft", "energy_above_hull_meV_per_atom": 15, "magnetic_order": "none"}, "notes_on_the_results": {"notes": ["The plasma frequency is 4.48 eV in the ab plane and 3.14 along c, with a root mean square of 4.09. On their own k-mesh, these sums have 0.34 states per eV and atom at the Fermi level.", "The resistivity times λ is 15.3 × 10⁻¹⁶ Ω m² in the ab plane and 23.1 along c, with a harmonic mean of 17.2.", "The remaining notes are on the crystal's structure and ground state.", "The crystal lies 15 meV per atom above another structure of this formula, one built by analogy with a form of Zr₂InN, in space group P6_3/mmc."]}, "run_times": {"this_property": ["r²SCAN single point with band energies, 3 runs (4 atoms, 722 k-points): from 14 s (bands at 132 k-points) to 18 s (bands at 320 k-points) on 4 vCPUs (AMD EPYC), summing to 50 s.", "BoltzTraP2, band interpolation and Boltzmann transport, 2 runs (4 atoms, 3 bands): 6 s (132 irreducible k-points) and 6 s (319 irreducible k-points) on 4 vCPUs (Intel Xeon).", "Together these used 4.1 vCPU-minutes."]}}